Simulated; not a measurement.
{"formula": "PdCu5Au6", "space_group": "Immm", "property": "electric field gradients and quadrupole couplings", "method": {"name": "r²SCAN", "program": "our DFT code", "known_error": "These runs use's own PAW data, which differ from the ground state's."}, "notes": ["The gradients are for atoms at rest. Vzz is the tensor's principal value of largest size. A coupling is the size of eQVzz/h, for the isotope's tabulated quadrupole moment Q (Stone, IAEA, INDC(NDS)-0833, 2021). A site's number counts its element's sites in the structure's order.", "Spin–orbit coupling is left out, which can move the gradients at and beside Au. In our tests it moved some heavy elements' by next to nothing, and Bi's in Bi₂Se₃ by over half."], "caution": "Some of these results are doubtful; see the notes after them.", "structure": {"cell": {"a": 4.056, "b": 7.277, "c": 12.054}, "sites": [["Pd", "2a", 0, 0, 0], ["Cu", "2d", 0.5, 0, 0.5], ["Cu", "4i", 0, 0, 0.3273], ["Cu", "4j", 0.5, 0, 0.1602], ["Au", "4h", 0, 0.2343, 0.5], ["Au", "8l", 0, 0.2601, 0.1689]], "relaxed_in": "r²SCAN", "starting_structure": "a calculated one from the Alexandria database"}, "values": {"sites": {"Pd": {"Vzz_1e21_V_per_m2": -2.18, "asymmetry": 0.38, "isotope": "105Pd", "quadrupole_coupling_size_MHz": 34.8, "highest_NQR_line_MHz": 10.2}, "Cu1": {"Vzz_1e21_V_per_m2": 0.93, "asymmetry": 0.77, "isotope": "63Cu", "quadrupole_coupling_size_MHz": 4.97, "highest_NQR_line_MHz": 2.72}, "Cu2": {"Vzz_1e21_V_per_m2": -0.85, "asymmetry": 0.6, "isotope": "63Cu", "quadrupole_coupling_size_MHz": 4.52, "highest_NQR_line_MHz": 2.39}, "Cu3": {"Vzz_1e21_V_per_m2": -0.28, "asymmetry": 0.83, "isotope": "63Cu", "quadrupole_coupling_size_MHz": 1.51, "highest_NQR_line_MHz": 0.838}, "Au1": {"Vzz_1e21_V_per_m2": -5.24, "asymmetry": 0.33, "Vzz_axis": "along a", "isotope": "197Au", "quadrupole_coupling_size_MHz": 69.3, "highest_NQR_line_MHz": 35.2}, "Au2": {"Vzz_1e21_V_per_m2": 5.81, "asymmetry": 0.67, "Vzz_axis": "at 50° to its shortest bond (to Cu)", "isotope": "197Au", "quadrupole_coupling_size_MHz": 76.8, "highest_NQR_line_MHz": 41.2}}}, "ground_state": {"method": "r²SCAN", "program": "our DFT code", "energy_above_hull_meV_per_atom": 6, "magnetic_order": "none"}, "notes_on_the_results": {"notes": ["By Löwdin's projections in our DFT code, Au1's d orbitals hold 9.75 electrons, and dxy + dx²−y² − (dxz + dyz)/2 − dz² is +0.01, with z along the axis of Vzz; Au2's d orbitals hold 9.76 electrons, and dxy + dx²−y² − (dxz + dyz)/2 − dz² is −0.01, with z along the axis of Vzz. These counts move charge from anions to cations, so they compare only between sites with like neighbours, and to about 0.03 electron. A positive imbalance makes Vzz more positive, but uneven p orbitals, which aren't counted, often outweigh it.", "The gradient at Pd is what is left of large parts that cancel. In our repeats of gradients over 0.3 × 10²¹ V/m² that passed our other checks, our DFT code's and VASP's sizes differed by over a quarter at 3 of 36 sites of Pd.", "The gradient at Au1 and Au2 is less sure than the known error says. Those of linear gold(I) were 11 to 38% too small, and those of square-planar gold(III) up to 1.9 mm/s off, most of all where the measured one is near zero.", "At Pd, Cu1, Cu2 and Cu3, a coarser mesh of k-points may change the gradient by up to a quarter, or by 0.04 × 10²¹ V/m² where it is small.", "Where the asymmetry is near 1, Vzz's sign and axis say little."]}, "run_times": {"this_property": ["Our DFT code, r²SCAN single point with electric field gradients (12 atoms, 1,080 k-points): 2.4 min on 4 vCPUs (Intel Xeon).", "Our DFT code, r²SCAN single point with electric field gradients on a coarser k-mesh as a check (12 atoms, 480 k-points): 45 s on 4 vCPUs (Intel Xeon).", "Our DFT code, r²SCAN single point (12 atoms, 540 k-points): 16 s on 16 vCPUs (AMD EPYC).", "Together these used 17 vCPU-minutes."]}}